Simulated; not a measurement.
{"formula": "IrPd3B2", "space_group": "C2/m", "property": "electric field gradients and quadrupole couplings", "method": {"name": "r²SCAN", "program": "our DFT code", "known_error": "These runs use's own PAW data, which differ from the ground state's."}, "notes": ["The gradients are for atoms at rest. Vzz is the tensor's principal value of largest size. A coupling is the size of eQVzz/h, for the isotope's tabulated quadrupole moment Q (Stone, IAEA, INDC(NDS)-0833, 2021). A site's number counts its element's sites in the structure's order.", "Spin–orbit coupling is left out, which can move the gradients at and beside Ir. In our tests it moved some heavy elements' by next to nothing, and Bi's in Bi₂Se₃ by over half."], "caution": "Some of these results are doubtful; see the notes after them.", "values": {"sites": {"Ir": {"Vzz_1e21_V_per_m2": -24.0, "asymmetry": 0.44, "Vzz_axis": "towards a neighbouring B", "isotope": "191Ir", "quadrupole_coupling_size_MHz": 474, "highest_NQR_line_MHz": 245}, "Pd1": {"Vzz_1e21_V_per_m2": -5.75, "asymmetry": 0.01, "isotope": "105Pd", "quadrupole_coupling_size_MHz": 91.8, "highest_NQR_line_MHz": 27.5}, "Pd2": {"Vzz_1e21_V_per_m2": -4.38, "asymmetry": 0.41, "isotope": "105Pd", "quadrupole_coupling_size_MHz": 69.9, "highest_NQR_line_MHz": 20.3}, "Pd3": {"Vzz_1e21_V_per_m2": 1.93, "asymmetry": 0.04, "isotope": "105Pd", "quadrupole_coupling_size_MHz": 30.9, "highest_NQR_line_MHz": 9.26}, "B1": {"Vzz_1e21_V_per_m2": -0.86, "asymmetry": 0.49, "isotope": "11B", "quadrupole_coupling_size_MHz": 0.847, "highest_NQR_line_MHz": 0.44}, "B2": {"Vzz_1e21_V_per_m2": 0.81, "asymmetry": 0.99, "isotope": "11B", "quadrupole_coupling_size_MHz": 0.793, "highest_NQR_line_MHz": 0.457}}}, "structure": {"cell": {"a": 12.274, "b": 3.331, "c": 8.317, "beta": 116.57}, "sites": [["Ir", "4i", 0.0754, 0, 0.1801], ["Pd", "4i", 0.1721, 0, 0.5417], ["Pd", "4i", 0.2818, 0, 0.9041], ["Pd", "4i", 0.4373, 0, 0.2898], ["B", "4i", 0.1111, 0, 0.9352], ["B", "4i", 0.3701, 0, 0.655]], "relaxed_in": "r²SCAN", "starting_structure": "a calculated one from the Alexandria database"}, "ground_state": {"method": "r²SCAN", "program": "our DFT code", "energy_above_hull_meV_per_atom": 45, "magnetic_order": "none"}, "notes_on_the_results": {"notes": ["By Löwdin's projections in our DFT code, Ir's d orbitals hold 7.87 electrons, and dxy + dx²−y² − (dxz + dyz)/2 − dz² is −0.08, with z along the axis of Vzz. These counts move charge from anions to cations, so they compare only between sites with like neighbours, and to about 0.03 electron. A positive imbalance makes Vzz more positive, but uneven p orbitals, which aren't counted, often outweigh it.", "The gradient at Pd1, Pd2 and Pd3 is what is left of large parts that cancel. In our repeats of gradients over 0.3 × 10²¹ V/m² that passed our other checks, our DFT code's and VASP's sizes differed by over a quarter at 3 of 36 sites of Pd.", "The gradient at Ir is less sure than the known error says.", "At Pd1, Pd2, Pd3, B1 and B2, a coarser mesh of k-points may change the gradient by up to a quarter, or by 0.04 × 10²¹ V/m² where it is small.", "Where the asymmetry is near 1, Vzz's sign and axis say little."]}, "run_times": {"this_property": ["Our DFT code, r²SCAN single point with electric field gradients (12 atoms, 1,323 k-points): 3.1 min on 4 vCPUs (Intel Xeon).", "Our DFT code, r²SCAN single point with electric field gradients on a coarser k-mesh as a check (12 atoms, 735 k-points): 1.7 min on 4 vCPUs (Intel Xeon).", "Our DFT code, r²SCAN single point (12 atoms, 735 k-points): 37 s on 16 vCPUs (Intel Xeon).", "Together these used 29 vCPU-minutes."]}}